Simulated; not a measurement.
{"formula": "SrCuNb2O6F", "space_group": "I-4m2", "property": "relaxed structure and formation energy", "method": {"name": "r²SCAN", "program": "dft", "known_error": "On oxides and halides in our tests, it missed measured formation enthalpies by 0.07 eV per atom and volumes by 1% on average. Its competing phases and elements may have used any of our builds. Put on one zero, their energies agreed within 0.13 meV per atom in nine of ten, but about one magnetic run in fifty ended in another state."}, "notes": ["A learned potential took the relaxation's first steps, and DFT finished it. No distortion of lower symmetry was looked for, except any that an order of spins or orbitals brings, so the crystal may be unstable against one.", "The hull is built from a list of measured and predicted phases of these elements, in the same method. Most of those were relaxed by a learned potential and then loosely by DFT, which in a few left the potential's cell as it was.", "In our tests the cohesive energies of 22 transition metals missed by 0.4 eV per atom on average, and a compound carries its elements' errors in proportion.", "A label such as O1 counts that element's sites, in the structure's order.", "Our list of phases has no other structure of this formula, so none was compared.", "The relaxed crystal is itself among the listed phases, one from the Materials Project.", "r²SCAN binds monovalent Cu in oxides too weakly against divalent Cu and the metal, by about 0.1 eV for each Cu atom in our test against measurement. So it makes Cu₂O unstable against CuO and Cu, though the real one is stable.", "r²SCAN puts Cu's and Ag's filled d levels too high, so such a compound's gap is typically 0.8 to 1.5 eV too narrow, and can close."], "caution": "Some of these results are doubtful; see the notes after them.", "values": {"formation_energy_eV_per_atom": -2.791, "energy_above_hull_meV_per_atom": 60, "cohesive_energy_eV_per_atom": 6.11, "band_gap_eV": 0.2, "gap_is_direct": false, "least_direct_gap_eV": 0.27, "density_g_per_cm3": 5.16, "volume_Å3_per_atom": 13.22, "magnetic_order": "none", "dimensions_of_bonding": 3, "is_polar": false, "nearest_neighbours_Å": {"Nb–O": 1.8, "Cu–O": 2.05, "Nb–F": 2.44, "Sr–O": 2.67}, "neighbours": {"Sr": "8 O (4 at 2.67 and 4 at 2.71 Å) and 4 F at 2.70 Å [SrO₈F₄ cuboctahedron]", "Cu": "4 O at 2.05 Å [CuO₄, with angles of 98 and 137°]", "Nb": "5 O (1 at 1.80, 2 at 1.98 and 2 at 1.99 Å) and 1 F at 2.44 Å [NbO₅F octahedron, uneven bonds, angles 73 to 107°]", "O1": "1 Nb at 1.80 Å and 2 Cu at 2.05 Å", "O2 and O3": "2 Nb at 1.98 to 1.99 Å (147 to 150° apart) and 2 Sr at 2.67 to 2.71 Å", "F": "2 Nb at 2.44 Å (180° apart) and 4 Sr at 2.70 Å"}, "shortest_distances_of_other_pairs_Å": {"Cu–Nb": 3.19, "Sr–Nb": 3.64, "Sr–Sr": 3.82, "Cu–Cu": 3.82, "Nb–Nb": 3.82}, "lowest_mixture_of_other_formulas": [{"formula": "SrNb4O11", "space_group": "P6_322", "share_of_atoms": 0.727, "formation_energy_eV_per_atom": -3.028, "structure_is_by_analogy": true}, {"formula": "SrF2", "space_group": "Fm-3m", "share_of_atoms": 0.136, "formation_energy_eV_per_atom": -4.24, "structure_is_from": "the Materials Project"}, {"formula": "CuO", "space_group": "C2/c", "share_of_atoms": 0.091, "formation_energy_eV_per_atom": -0.771, "structure_is_from": "the Materials Project"}, {"formula": "Cu", "share_of_atoms": 0.045}], "energy_above_that_mixture_meV_per_atom": 60}, "structure": {"cell": {"a": 3.817, "c": 19.97}, "sites": [["Sr", "2a", 0, 0, 0], ["Cu", "2c", 0, 0.5, 0.25], ["Nb", "4e", 0, 0, 0.3779], ["O", "4e", 0, 0, 0.2879], ["O", "4f", 0, 0.5, 0.0934], ["O", "4f", 0, 0.5, 0.5965], ["F", "2b", 0, 0, 0.5]], "relaxed_in": "r²SCAN", "before_relaxation": {"source": "a calculated one from the Materials Project", "space_group": "I-4m2", "cell": {"a": 3.86, "c": 20.708}, "sites": [["Sr", "2a", 0, 0, 0], ["Cu", "2c", 0, 0.5, 0.25], ["Nb", "4e", 0, 0, 0.3805], ["O", "4e", 0, 0, 0.2922], ["O", "4f", 0, 0.5, 0.0919], ["O", "4f", 0, 0.5, 0.5933], ["F", "2b", 0, 0, 0.5]]}}, "notes_on_the_results": {"notes": ["With a gap as narrow as this crystal's, r²SCAN can put the wrong valley lowest, as it does in Ge.", "Through its 8 O and 4 F, Sr shares faces with 4 Sr and 8 Nb, and corners with 4 Sr. Through its 4 O, Cu shares corners with 4 Cu (Cu–O–Cu 137°) and 4 Nb. Through its 5 O and 1 F, Nb shares faces with 4 Sr, and corners with 2 Cu and 5 Nb (Nb–O/F–Nb 147 to 180°).", "The formation energy is relative to fcc Sr (ferromagnetic in r²SCAN, unlike the real metal; the moments lower that metal by about 8 meV per Sr atom), fcc Cu, bcc Nb, O₂ molecules and F₂ molecules.", "No lower state came from starting with parallel or opposed spins.", "The band gap is indirect, from a point near k = (0.12, 0.13, 0) to the zone-boundary point k = (0, 0, 1). The least direct gap lies at Γ. Here k is in the reciprocal axes of the conventional cell."]}, "run_times": {"relaxation_and_ground_state": ["r²SCAN single point, 7 runs: from 7 s (11 atoms, 100 k-points, light settings) to 36 s (22 atoms, 64 k-points, spin-polarised, light settings) on 4 vCPUs (AMD EPYC), summing to 98 s.", "r²SCAN relaxation (11 atoms, 128 k-points, 7 steps): 18 s on 4 vCPUs (AMD EPYC).", "r²SCAN single point with band energies, 2 runs (11 atoms, 144 k-points): 12 s (bands at 14 k-points) and 24 s (bands at 88 k-points) on 4 vCPUs (AMD EPYC).", "Together these used 10 vCPU-minutes."]}}